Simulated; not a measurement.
{"formula": "MgSnGe2Cl8", "space_group": "P-1", "property": "effective masses", "method": {"name": "r²SCAN+rVV10 without spin–orbit coupling or phonons, as the bare bands' conductivity masses, averaged over each edge's carriers at 300 K", "program": "The DFT code and BoltzTraP2 26.3.1", "known_error": "In our tests against HSE06 with spin–orbit coupling, r²SCAN's mean masses were 8% off for the electrons of 12 semiconductors and 13% off for the holes of nine, which were mostly too light."}, "notes": ["A carrier's mass is the harmonic mean over directions.", "The distance to the next band is the least at one k-point, among the states within 0.1 eV of the edge.", "Spin–orbit coupling on its heavy atoms can change the masses markedly.", "Coordinates of k are in the reciprocal axes of the conventional cell.", "The remaining notes are on the crystal's structure and ground state.", "The gap of a halide in r²SCAN+rVV10 is typically 25 to 35% too narrow, by our tests."], "values": {"electron_mass_mₑ": 1.2, "electron_masses_by_direction_mₑ": {"at 18° from [111]": 0.55, "at 14° from [1−10]": 2.0, "at 16° from [01−1]": 4.0}, "electron_mass_within_layers_mₑ": 1.3, "electron_density_of_states_mass_mₑ": 1.6, "effective_density_of_conduction_states_at_300_K_per_cm3": 5.3e+19, "conduction_bottom_at": "zone-boundary point k = (0, 0.5, 0)", "distance_to_the_next_conduction_band_eV": 0.16, "hole_mass_mₑ": 1.5, "hole_masses_by_direction_mₑ": {"at 11° from c": 0.91, "at 15° from the normal to the ac plane": 1.7, "at 11° from a": 3.3}, "hole_mass_within_layers_mₑ": 1.4, "hole_density_of_states_mass_mₑ": 1.8, "effective_density_of_valence_states_at_300_K_per_cm3": 5.8e+19, "valence_top_at": "zone-boundary point k = (0, 0, 0.5)", "distance_to_the_next_valence_band_eV": 0.61}, "structure": {"cell": {"a": 5.908, "b": 6.652, "c": 8.063, "alpha": 88.38, "beta": 91.74, "gamma": 87.55}, "sites": [["Mg", "1a", 0, 0, 0], ["Sn", "1b", 0, 0, 0.5], ["Ge", "2i", 0.4758, 0.4425, 0.7654], ["Cl", "2i", 0.2104, 0.8209, 0.7863], ["Cl", "2i", 0.2247, 0.315, 0.9603], ["Cl", "2i", 0.2819, 0.8858, 0.2332], ["Cl", "2i", 0.2619, 0.3489, 0.5298]], "relaxed_in": "r²SCAN+rVV10", "starting_structure": "a calculated one from the Alexandria database"}, "ground_state": {"method": "r²SCAN+rVV10", "program": "dft", "energy_above_hull_meV_per_atom": 65, "magnetic_order": "none"}, "run_times": {"this_property": ["r²SCAN+rVV10 single point with band energies, 5 runs (12 atoms, 32 k-points): from 6 s (bands at 85 k-points) to 33 s (bands at 320 k-points) on 16 vCPUs, summing to 73 s.", "BoltzTraP2, band interpolation and Boltzmann transport (12 atoms, 3 bands, 606 irreducible k-points): 6 s on 4 vCPUs (Intel Xeon).", "Together these used 20 vCPU-minutes."]}}